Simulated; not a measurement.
{"formula": "RbPa2Br8", "space_group": "P-1", "property": "magnetic ground state among collinear orders", "method": {"name": "r²SCAN+rVV10", "program": "dft", "known_error": "On compounds of Ce, Yb and the actinides in our tests, it told rightly whether a magnet has a net moment or is an antiferromagnet in 29 of 41, and gave moments to 30 of 43 that have no magnetic order. Its competing phases and elements may have used any of our builds. Put on one zero, their energies agreed within 0.13 meV per atom in nine of ten, but about one magnetic run in fifty ended in another state."}, "notes": ["The moments are spins alone, and a site's is that within a sphere whose radius is about 0.4 of its atom's shortest bond.", "The values with spin–orbit coupling rest on a further run, with no atom moved and the spins started along c. All the others leave it out.", "Few compounds of Pa have been made, so a missing competing phase is likelier than usual.", "A partly filled 5f shell has several states in r²SCAN, and a calculation can end in one that is up to 0.1 eV per atom above the lowest, with another gap and another ranking of the magnetic orders. An order of the 5f electrons can distort a crystal far more here than it really does: in our tests it strained a cubic one by 3.5%.", "The moments on protactinium are the spins alone, without the orbital moment, which opposes the spin and is usually as large or larger. The real moments on protactinium, and their order, may be quite different, or they may vanish.", "r²SCAN puts the filled 5f levels of protactinium too high and the empty ones too low, so the real gap may be much wider than r²SCAN's, as it was by 1.5 to 2 eV in our tests of three dioxides."], "caution": "Some of these results are doubtful; see the notes after them.", "values": {"magnetic_order": "ferromagnetic", "kind_of_order_is_decided_in_this_method": false, "net_moment_μB_per_formula_unit": 3.0, "magnetisation_T": 0.09, "site_moments_μB": {"Pa": 1.31}, "with_spin_orbit": {"sizes_of_spin_moments_μB": {"Pa": 1.22}, "net_spin_moment_μB_per_formula_unit": 2.82}, "without_it_on_the_same_k_points": {"sizes_of_spin_moments_μB": {"Pa": 1.31}, "net_spin_moment_μB_per_formula_unit": 3.0}}, "structure": {"cell": {"a": 7.001, "b": 7.062, "c": 8.53, "alpha": 107.79, "beta": 95.62, "gamma": 100.91}, "sites": [["Rb", "1a", 0, 0, 0], ["Pa", "2i", 0.3173, 0.2238, 0.5656], ["Br", "2i", 0.0945, 0.8392, 0.6002], ["Br", "2i", 0.1931, 0.4253, 0.8553], ["Br", "2i", 0.3269, 0.4406, 0.3167], ["Br", "2i", 0.3901, 0.9265, 0.2632]], "relaxed_in": "r²SCAN+rVV10", "starting_structure": "a calculated one from the Alexandria database"}, "ground_state": {"method": "r²SCAN+rVV10", "program": "dft", "energy_above_hull_meV_per_atom": 26}, "notes_on_the_results": {"notes": ["By their coarse meshes of k-points, the list's energies can be several meV off.", "The runs in the list of orders had another structure, spin state or filling of the orbitals than the ground state, so their energies don't measure the coupling of its spins.", "The crystal's relaxation began in space group C2/m with 11 atoms in the primitive cell, and didn't keep that symmetry.", "The magnetic order is undecided, since an order that lay near or below parallel spins in rougher runs has no final run on this structure. The values are for the lowest that has one.", "This is the lowest state found from 27 collinear starts. The list's distances and energies, per Pa, are from rougher runs with fewer k-points, on one structure from earlier in the search, far from the final one. With the two compared states relaxed and with the full k-points, the best other state lies 1.6 meV per Pa higher. That state (spins opposed in none of the pairs at 4.40 Å, half at 4.75 Å and none at 7.11 Å) ends in a cell of another shape, which differs from this one by a strain of up to 22%, so the difference isn't a coupling of the spins alone. The list leaves out further states, from +2.4 up.", "Parallel spins gain 467 meV per Pa by a distortion that changes the crystal's symmetry, to which an opposed order led. Much of that gain may come from another filling of the f orbitals, and not from the atoms' moves.", "Another order, which lay 0.3 meV per Pa above parallel spins in the rougher runs, has no final run on this state's structure. So their lead may be smaller."]}}